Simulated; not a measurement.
{"property": "core-level binding energies and their shifts (XPS)", "surface": "bare monoclinic HfO₂(-111)", "species": "What this step leaves on the surface.", "step": "Further dissociation, on bare monoclinic HfO₂(-111): first Hf(NMe₂)₄ dissociates at its bond to NMe₂; and in this step the fragment gives NMe₂ to the face", "equation": "Hf(NMe₂)₃* → Hf(NMe₂)₂* + NMe₂*", "notation": "A star marks what is bound to the surface. NMe₂ is dimethylamido.", "molecules": ["Hf(NMe₂)₄, tetrakis(dimethylamido)hafnium (TDMAH)"], "structure_from": "r²SCAN+rVV10 in our DFT code relaxed it, after a search with a learned potential. In that functional the step's energy is +1.29 eV, where a negative one is downhill. That doesn't show that the step occurs, and the product may have lower forms.", "series": ["Core levels after a step on several surfaces: first Hf(NMe₂)₄ dissociates at its bond to NMe₂; and in this step the fragment gives NMe₂ to the face, changing the surface", "Core levels after a step on bare monoclinic HfO₂(-111): first M(NMe₂)₄ dissociates at its bond to NMe₂; and in this step the fragment gives NMe₂ to the face, changing the central atom M", "Core levels after a step on bare monoclinic HfO₂(-111): first HfL₄ dissociates at its bond to L; and in this step the fragment gives L to the face, changing the ligand L", "Core levels after a step on bare monoclinic HfO₂(-111): Hf(NMe₂)₄ loses one NMe₂ after another, the first as it arrives from the gas, changing the number of ligands already lost"], "slab": "The slab was cut from the bulk crystal, with 3 trilayers, of which the lowest is held. Its back is bare and relaxed. Here its cell has 72 O, 37 Hf, 8 C, 4 N and 24 H in all, on 1.31 nm², which makes 0.76 of the added species per nm².", "definition": "A binding energy is the energy that takes one electron out of that atom's core shell, with the other electrons relaxed and the nuclei held, as in the main line of an X-ray photoelectron spectrum (XPS). It counts from the clean face's vacuum level, with the substrate's own lines held where they are on the clean face, as spectra are aligned in practice. A measured spectrum counts from the sample's Fermi level, and so lies several eV lower, so it's the distances between the lines here, the substrate's included, that compare with one. A shift is this line less the other, so that a positive one is a higher binding energy. Its initial-state part is the change in the depth of the shell's Kohn–Sham level without a hole, and its final-state part is the rest, which is negative where the hole is better screened. Satellites, multiplets and vibrations are left out.", "method": "Plane-wave PAW DFT in VASP 6.6.1, in r²SCAN, HSE06 and PBEsol, all on that one structure, with a cutoff of 450 eV, real-space projectors, Gaussian smearing of 0.05 eV, the Γ point, and the Coulomb kernel cut off across the vacuum. The PAW files are O, Hf_sv_GW, C, N_GW and H. Each energy is the difference of two self-consistent total energies, with and without the hole (ΔSCF). The hole is spherical and has no spin, and the rest of the core is frozen. The runs have no spin. The electron leaves the slab. Our own classical correction turns the thin slab, with a hole in every cell, into a thick solid with one hole. It treats the hole as a charge in a layered dielectric (after Komsa and Pasquarello, Phys. Rev. Lett. 110, 095505, 2013), whose permittivity is the slab's own answer to a field in r²SCAN. With a hole the bands' fillings are held, with few or no empty bands, so VASP's warnings of too few bands and of their order are expected. The energy is minimised until a step gains under 3 meV, or for at most 16 steps (twice, if those still gain over 30), in PBEsol from the ground state's orbitals, and then in each other functional from the last one's. That aims at the state which grows out of the ground state, though where the hole pulls an empty level down, electrons can drift into it. Charges are Bader's, from critic2, and count the hole's own. They're only a rough guide to a shift, since a hole makes its atom's basin swell, and the border between two atoms of one element moves easily. So a species' gain of Bader electrons overstates what the hole draws from the slab, most of all where its atom is bonded to the surface. A bond here is a distance within about 0.4 Å of the sum of two covalent radii.", "scale": "The calculation gives only differences, so each functional is made to match one measured line of each element, which no shift depends on: Hf 4f7/2 at 14.2 eV from the Fermi level in hafnium (as given by the X-Ray Data Booklet), with HSE06 made to match r²SCAN on HfCl4 gas instead; N 1s at 405.52 eV in NH3 gas (as given by Jana and Herbert, 2023); C 1s at 290.84 eV in CH4 gas (as given by Wang and Chong, 2025); O 1s at 539.9 eV in H2O gas (as given by Ozaki et al., 2016). ", "known_errors": "Our lab check was on OH, water and small molecules on oxides, half of them on TiO₂. r²SCAN missed 14 measured shifts between two lines of one element in one sample by 0.30 eV on average, or 11% of their mean size (HSE06 by 0.31 eV and PBEsol by 0.29 eV), and by 1.1 at most, and had the right sign in 14 of the 14 of 0.2 eV or more. It missed 4 distances between lines of unlike elements by 0.34 eV on average, or 0.16% (HSE06 by 0.26 eV and PBEsol by 0.53 eV), and by 0.5 at most. That met our own marks. It had no case like this one, with such a species on this sort of substrate, so these values' errors may be larger. A transition metal's own line in a compound is less sure: r²SCAN missed 6 measured shifts of Ti, Cr, Fe and Co between gases by 0.45 eV on average, or 18% (HSE06 by 0.30 eV). The scale of Hf is set in a metallic crystal, and carries over to other materials less well. On such scales r²SCAN's binding energies of gases were off from measurements by -0.1 to +0.1 eV for Sn, -1.2 to -0.3 eV for Ti, -1.1 to -0.3 eV for Cr, +0.3 to +0.4 eV for Fe and +0.2 to +0.9 eV for Co (at most 0.3%), and no other element was tested. A distance between such a line and another element's has that error too, and shifts between like compounds should be surer. On the molecules by which we chose the PAW files, r²SCAN's shifts differed on average from those of all-electron PySCF, whose whole core relaxes, by 0.04 eV for Hf (2%; 3 molecules; 0.25 eV in the final-state part alone), 0.04 eV for N (1%; 8 molecules; 0.02 eV in the final-state part alone), 0.05 eV for C (1%; 10 molecules; 0.03 eV in the final-state part alone) and 0.03 eV for O (2%; 8 molecules; 0.05 eV in the final-state part alone). In tests on a few insulators and semiconductors, a line moved by 0.03 eV on average and 0.16 at most with the holes twice as far apart, at the same coverage (21 holes, in PBEsol); by 0.03 eV on average and 0.10 at most with a thicker slab (9 holes, in PBEsol); by 0.01 eV on average and 0.08 at most with a finer k-mesh (15 holes, in PBEsol); by 0.03 eV on average and 0.13 at most with a cutoff of 600 eV and exact projectors (9 holes, in r²SCAN). Between our thin slabs of one compound, the distance of the substrate's own lines from each other varies by up to about 0.4 eV (0.7 in SrTiO₃). No shift of a surface species from a free molecule was checked against measurements, and such a one also has the error of the face's vacuum level. The lines are for this coverage, and include the field of the species in the other cells. In three PBEsol tests outside metals, a quarter of the coverage moved a line by 0.14 to 0.37 eV, or 14 to 27% of the species' change to the vacuum level. A line also depends on its structure: bonds 0.02 Å shorter moved one molecule's Hf 4f by 0.22 eV.", "not_calculated": "The lines of 4 further sorts of atom in or beside the species.", "substrate": {"about": "Its own lines are of a hole on one atom near the clean slab's middle, which is only 4 Å under its outermost atoms, moved by their initial-state shifts to the mean of that element's atoms there.", "binding_energy_eV": {"Hf 4f7/2": {"r²SCAN": 21.57, "HSE06": 21.54, "PBEsol": 21.24}, "O 1s": {"r²SCAN": 535.48, "HSE06": 535.48, "PBEsol": 535.65}}, "standard_deviation_of_those_atoms'_levels_in_r²SCAN_eV": {"Hf": 0.1, "O": 0.33}, "electronic_permittivity_in_the_slab's_middle_in_r²SCAN": 4.5, "change_of_the_vacuum_level_from_the_clean_face's_in_r²SCAN_eV": -0.54}, "lines": [{"line": "Hf 4f7/2", "atom": "Hf1", "which_is": "Hf in C4H12HfN2, bonded to 2 N, and to 3 O of the surface", "atoms_like_it_with_itself": 1, "bond_lengths_ang": {"N": [2.03, 2.13], "surface O": [1.92, 2.04, 2.54]}, "height_over_the_clean_face's_outermost_heavy_atom_ang": 1.2, "binding_energy_eV": {"r²SCAN": 20.81, "HSE06": 20.8, "PBEsol": 20.54}, "shifts": [{"from": "the substrate's own line", "eV": {"r²SCAN": -0.76, "HSE06": -0.74, "PBEsol": -0.7}, "initial-state_part_in_r²SCAN_eV": -0.79, "final-state_part_in_r²SCAN_eV": 0.03}, {"from": "free Hf(NMe2)4's Hf bonded to 4 N", "eV": {"r²SCAN": 0.62, "HSE06": 0.61, "PBEsol": 0.62}, "initial-state_part_in_r²SCAN_eV": 1.51, "final-state_part_in_r²SCAN_eV": -0.89}], "in_r²SCAN": {"bader_charge_without_and_with_the_hole_e": [2.43, 2.49], "species'_gain_of_bader_electrons_with_the_hole": 0.46, "correction_for_the_hole's_images_already_included_eV": 2.63}}, {"line": "N 1s", "atom": "N2", "which_is": "N in C2H6N, bonded to 2 C, and to Hf of the surface", "atoms_like_it_with_itself": 1, "bond_lengths_ang": {"C": [1.45, 1.46], "surface Hf": [2.14]}, "height_over_the_clean_face's_outermost_heavy_atom_ang": 1.4, "binding_energy_eV": {"r²SCAN": 402.14, "HSE06": 402.17, "PBEsol": 402.36}, "shifts": [{"from": "free Hf(NMe2)4's N bonded to 2 C and Hf", "eV": {"r²SCAN": -0.82, "HSE06": -0.84, "PBEsol": -0.77}, "initial-state_part_in_r²SCAN_eV": 0.26, "final-state_part_in_r²SCAN_eV": -1.08}], "in_r²SCAN": {"bader_charge_without_and_with_the_hole_e": [-1.25, -1.19], "species'_gain_of_bader_electrons_with_the_hole": 0.26, "correction_for_the_hole's_images_already_included_eV": 2.61}}, {"line": "N 1s", "atom": "N3", "which_is": "N in C2H6N, bonded to 2 C, and to Hf of the surface", "atoms_like_it_with_itself": 1, "bond_lengths_ang": {"C": [1.47, 1.47], "surface Hf": [2.14]}, "height_over_the_clean_face's_outermost_heavy_atom_ang": 0.5, "binding_energy_eV": {"r²SCAN": 402.99, "HSE06": 403.03, "PBEsol": 403.16}, "shifts": [{"from": "free Hf(NMe2)4's N bonded to 2 C and Hf", "eV": {"r²SCAN": 0.03, "HSE06": 0.03, "PBEsol": 0.03}, "initial-state_part_in_r²SCAN_eV": 1.37, "final-state_part_in_r²SCAN_eV": -1.34}], "in_r²SCAN": {"bader_charge_without_and_with_the_hole_e": [-1.29, -1.21], "species'_gain_of_bader_electrons_with_the_hole": 0.27, "correction_for_the_hole's_images_already_included_eV": 2.51}}, {"line": "C 1s", "atom": "C4", "which_is": "C in C2H6N, bonded to 3 H and N", "atoms_like_it_with_itself": 4, "bond_lengths_ang": {"H": [1.1, 1.1, 1.1], "N": [1.45]}, "height_over_the_clean_face's_outermost_heavy_atom_ang": 1.8, "binding_energy_eV": {"r²SCAN": 290.17, "HSE06": 290.17, "PBEsol": 290.17}, "shifts": [{"from": "free Hf(NMe2)4's C bonded to 3 H and N (the mean of 8 such atoms, at 290.92 eV in r²SCAN, which lie from 290.85 to 290.98)", "eV": {"r²SCAN": -0.75, "HSE06": -0.77, "PBEsol": -0.72}, "initial-state_part_in_r²SCAN_eV": 0.46, "final-state_part_in_r²SCAN_eV": -1.21}], "in_r²SCAN": {"bader_charge_without_and_with_the_hole_e": [0.35, -0.78], "species'_gain_of_bader_electrons_with_the_hole": 0.17, "range_of_the_like_atoms'_initial-state_shifts_from_this_one_eV": [-0.19, 0.59], "correction_for_the_hole's_images_already_included_eV": 2.65}}, {"line": "N 1s", "atom": "N5", "which_is": "N in C4H12HfN2, bonded to 2 C and Hf, and to Hf of the surface", "atoms_like_it_with_itself": 1, "bond_lengths_ang": {"C": [1.48, 1.48], "Hf": [2.13], "surface Hf": [2.34]}, "height_over_the_clean_face's_outermost_heavy_atom_ang": 1.2, "binding_energy_eV": {"r²SCAN": 403.22, "HSE06": 403.3, "PBEsol": 403.41}, "shifts": [{"from": "free Hf(NMe2)4's N bonded to 2 C and Hf", "eV": {"r²SCAN": 0.26, "HSE06": 0.29, "PBEsol": 0.28}, "initial-state_part_in_r²SCAN_eV": 1.34, "final-state_part_in_r²SCAN_eV": -1.08}], "in_r²SCAN": {"bader_charge_without_and_with_the_hole_e": [-1.32, -1.22], "species'_gain_of_bader_electrons_with_the_hole": 0.24, "correction_for_the_hole's_images_already_included_eV": 2.61}}, {"line": "N 1s", "atom": "N6", "which_is": "N in C4H12HfN2, bonded to 2 C and Hf", "atoms_like_it_with_itself": 1, "bond_lengths_ang": {"C": [1.45, 1.45], "Hf": [2.03]}, "height_over_the_clean_face's_outermost_heavy_atom_ang": 3.2, "binding_energy_eV": {"r²SCAN": 402.75, "HSE06": 402.77, "PBEsol": 402.96}, "shifts": [{"from": "free Hf(NMe2)4's N bonded to 2 C and Hf", "eV": {"r²SCAN": -0.21, "HSE06": -0.23, "PBEsol": -0.17}, "initial-state_part_in_r²SCAN_eV": 0.77, "final-state_part_in_r²SCAN_eV": -0.98}], "in_r²SCAN": {"bader_charge_without_and_with_the_hole_e": [-1.33, -1.21], "species'_gain_of_bader_electrons_with_the_hole": 0.25, "correction_for_the_hole's_images_already_included_eV": 2.84}}, {"line": "C 1s", "atom": "C7", "which_is": "C in C4H12HfN2, bonded to 3 H and N", "atoms_like_it_with_itself": 4, "bond_lengths_ang": {"H": [1.08, 1.1, 1.1], "N": [1.48]}, "height_over_the_clean_face's_outermost_heavy_atom_ang": 1.9, "binding_energy_eV": {"r²SCAN": 290.3, "HSE06": 290.31, "PBEsol": 290.27}, "shifts": [{"from": "free Hf(NMe2)4's C bonded to 3 H and N (the mean of 8 such atoms, at 290.92 eV in r²SCAN, which lie from 290.85 to 290.98)", "eV": {"r²SCAN": -0.62, "HSE06": -0.62, "PBEsol": -0.62}, "initial-state_part_in_r²SCAN_eV": 0.55, "final-state_part_in_r²SCAN_eV": -1.17}], "in_r²SCAN": {"bader_charge_without_and_with_the_hole_e": [0.26, -0.82], "species'_gain_of_bader_electrons_with_the_hole": 0.18, "range_of_the_like_atoms'_initial-state_shifts_from_this_one_eV": [-0.01, 0.07], "correction_for_the_hole's_images_already_included_eV": 2.66}}, {"line": "O 1s", "atom": "O8", "which_is": "surface O bonded to 3 Hf, and to Hf of the species", "atoms_like_it_with_itself": 1, "bond_lengths_ang": {"Hf": [2.07, 2.09, 2.19], "species Hf": [2.54]}, "height_over_the_clean_face's_outermost_heavy_atom_ang": -1.3, "binding_energy_eV": {"r²SCAN": 535.13, "HSE06": 535.14, "PBEsol": 535.3}, "shifts": [{"from": "the substrate's own line", "eV": {"r²SCAN": -0.35, "HSE06": -0.34, "PBEsol": -0.35}, "initial-state_part_in_r²SCAN_eV": -0.38, "final-state_part_in_r²SCAN_eV": 0.03}], "in_r²SCAN": {"bader_charge_without_and_with_the_hole_e": [-1.33, -0.82], "correction_for_the_hole's_images_already_included_eV": 2.41}}, {"line": "Hf 4f7/2", "atom": "Hf9", "which_is": "surface Hf bonded to 5 O, and to N of the species", "atoms_like_it_with_itself": 1, "bond_lengths_ang": {"O": [2.03, 2.08, 2.14, 2.15, 2.23], "species N": [2.14]}, "height_over_the_clean_face's_outermost_heavy_atom_ang": -1.1, "binding_energy_eV": {"r²SCAN": 21.54, "HSE06": 21.54, "PBEsol": 21.21}, "shifts": [{"from": "the substrate's own line", "eV": {"r²SCAN": -0.03, "HSE06": 0.0, "PBEsol": -0.03}, "initial-state_part_in_r²SCAN_eV": -0.04, "final-state_part_in_r²SCAN_eV": 0.01}], "in_r²SCAN": {"bader_charge_without_and_with_the_hole_e": [2.59, 2.69], "correction_for_the_hole's_images_already_included_eV": 2.39}}, {"line": "Hf 4f7/2", "atom": "Hf10", "which_is": "surface Hf bonded to 6 O, and to N of the species", "atoms_like_it_with_itself": 2, "bond_lengths_ang": {"O": [2.08, 2.09, 2.1, 2.17, 2.17, 2.22], "species N": [2.34]}, "height_over_the_clean_face's_outermost_heavy_atom_ang": -1.1, "binding_energy_eV": {"r²SCAN": 21.28, "HSE06": 21.25, "PBEsol": 20.95}, "shifts": [{"from": "the substrate's own line", "eV": {"r²SCAN": -0.29, "HSE06": -0.29, "PBEsol": -0.29}, "initial-state_part_in_r²SCAN_eV": -0.28, "final-state_part_in_r²SCAN_eV": -0.01}], "in_r²SCAN": {"bader_charge_without_and_with_the_hole_e": [2.62, 2.74], "range_of_the_like_atoms'_initial-state_shifts_from_this_one_eV": [0.0, 0.12], "correction_for_the_hole's_images_already_included_eV": 2.4}}, {"line": "O 1s", "atom": "O11", "which_is": "surface O bonded to Hf, and to Hf of the species", "atoms_like_it_with_itself": 1, "bond_lengths_ang": {"Hf": [2.07], "species Hf": [1.92]}, "height_over_the_clean_face's_outermost_heavy_atom_ang": 0.6, "binding_energy_eV": {"r²SCAN": 534.86, "HSE06": 534.81, "PBEsol": 535.04}, "shifts": [{"from": "the substrate's own line", "eV": {"r²SCAN": -0.63, "HSE06": -0.67, "PBEsol": -0.61}, "initial-state_part_in_r²SCAN_eV": -0.6, "final-state_part_in_r²SCAN_eV": -0.03}], "in_r²SCAN": {"bader_charge_without_and_with_the_hole_e": [-1.24, -0.75], "correction_for_the_hole's_images_already_included_eV": 2.53}}], "agreement_of_the_functionals": {"shifts_whose_sign_they_agree_on": 10, "shifts_whose_sign_they_disagree_on": 0, "other_shifts_within_0.1_eV_of_zero_in_one_or_more": 2, "their_mean_span": "0.03 eV, or 7% of the shifts' mean size"}, "clean_face's_top_atoms'_binding_energies_in_r²SCAN_eV": ["O bonded to 2 Hf, 0.0 Å deep: 534.35", "Hf bonded to 6 O, 1.4 Å deep: 21.67", "O bonded to 3 Hf, 0.5 Å deep: 535.17", "Hf bonded to 7 O, 1.4 Å deep: 21.33", "O bonded to 4 Hf, 2.2 Å deep: 535.37", "O bonded to 3 Hf, 1.0 Å deep: 535.04", "O bonded to 3 Hf, 2.5 Å deep: 535.28"], "structure": {"about": "In Å, with z along the outward normal. The atoms with lines are numbered, and the rest of the species and the slab's nearest atoms follow.", "cell_ang": [[11.87, 0.0, 0.0], [-4.945, 11.033, 0.0], [0.0, 0.0, 24.0]], "atoms": ["Hf1 0.00 0.00 0.00", "N2 -1.91 2.74 0.21", "N3 3.36 1.72 -0.63", "C4 -3.29 2.90 0.63", "N5 -1.78 -1.18 0.05", "N6 0.43 0.14 1.98", "C7 -2.96 -0.61 0.73", "O8 -0.16 -0.50 -2.49", "Hf9 4.32 2.64 -2.30", "Hf10 -2.12 -1.19 -2.27", "O11 1.28 -1.33 -0.54", "C 3.90 0.69 0.25", "C 2.57 2.62 0.23", "H 4.82 0.24 -0.14", "H 4.22 1.11 1.22", "H 3.17 -0.10 0.49", "H 3.23 3.24 0.85", "H 1.91 2.05 0.90", "H 1.92 3.27 -0.35", "C -1.49 -2.47 0.70", "H -2.38 -3.12 0.63", "H -0.65 -2.98 0.24", "H -1.27 -2.33 1.76", "H -3.08 0.43 0.47", "H -2.84 -0.69 1.82", "H -3.87 -1.17 0.45", "C 1.43 -0.63 2.69", "C -0.30 1.03 2.87", "H 1.91 -1.34 2.02", "H 0.97 -1.19 3.52", "H 2.20 0.02 3.13", "H -1.12 1.52 2.34", "H -0.73 0.47 3.72", "H 0.35 1.81 3.29", "C -1.10 3.70 0.96", "H -0.04 3.55 0.75", "H -1.35 4.75 0.70", "H -1.25 3.61 2.04", "H -3.96 2.26 0.04", "H -3.44 2.62 1.68", "H -3.66 3.94 0.51", "O 6.30 3.09 -2.25", "O 0.22 1.70 -1.11", "Hf 1.12 1.10 -2.82", "Hf 1.14 -2.27 -2.38", "O 4.31 2.21 -4.33", "O -3.25 -2.83 -1.67", "O -2.02 -1.54 -4.33", "O 5.33 0.75 -2.25", "Hf -1.55 2.80 -1.90", "O 3.68 4.62 -1.76", "O -0.79 -2.91 -2.20", "O -2.65 0.87 -1.83", "O -4.11 -0.75 -3.12", "O 2.25 2.90 -3.08", "Hf 4.31 -1.11 -2.07", "O 5.86 -1.84 -1.19", "O -2.56 4.71 -1.68", "O 2.38 -0.63 -3.18", "O 3.17 -2.87 -1.82", "O -0.48 2.00 -3.64", "Hf 1.78 4.94 -2.63", "O -0.53 -5.43 -1.19", "O -0.10 4.35 -2.07", "Hf 7.34 1.28 -2.64"]}, "run_times": ["the ground state of a slab in VASP, in PBEsol and then r²SCAN and then HSE06, with its answer to a field (145 atoms): 4,554 s on 16 vCPUs (AMD EPYC).", "a core hole of a slab in VASP, in PBEsol and then r²SCAN and then HSE06, 11 runs (145 atoms): 2,023 to 3,533 s each on 16 vCPUs (AMD EPYC, Intel Xeon)."]}